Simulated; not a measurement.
{"formula": "Ni15O28", "space_group": "P1", "property": "Bader charges", "method": {"name": "r²SCAN+U (U = 2.4 eV on Ni), with Bader's analysis of the density", "program": "our DFT code", "known_error": "In our tests on over 100 crystals, our DFT code's and VASP's mean charges of an element differed by 0.01 e in the median, and by about 0.3 e at most, in perchlorates, where our DFT code's match a calculation with all the electrons."}, "notes": ["Sites are numbered by element in the order of the structure's list, and are given only where an element's atoms differ by 0.05 e or more.", "A Bader charge is not an oxidation state: in a salt it's usually smaller, and in an alloy it also counts how the atoms share the space.", "Our own script averages the atoms' charges, and gives any maximum of the density on a bond between two like atoms of a non-metal or metalloid to those atoms.", "The remaining notes are on the crystal's structure and ground state.", "In our tests on oxides of divalent Mn or Ni, the gap in r²SCAN with a U was mostly too narrow, by up to 1.8 eV.", "r²SCAN+U can choose the wrong magnetic order, or give one to a crystal that really has none.", "With a U, an order of the d orbitals can distort a crystal far more than it really does."], "caution": "The crystal's structure or ground state is in some doubt; see the notes after the results.", "values": {"mean_charges_e": {"Ni": 1.52, "O": -0.81}, "charges_of_unlike_sites_e": {"Ni1": 1.4, "Ni2": 1.47, "Ni3": 1.53, "Ni4": 1.47, "Ni5": 1.54, "Ni6": 1.53, "Ni7": 1.53, "Ni8": 1.54, "Ni9": 1.54, "Ni10": 1.54, "Ni11": 1.53, "Ni12": 1.53, "Ni13": 1.54, "Ni14": 1.54, "Ni15": 1.53, "O1": -0.94, "O2": -0.8, "O3": -0.94, "O4": -0.79, "O5": -0.78, "O6": -0.81, "O7": -0.79, "O8": -0.79, "O9": -0.92, "O10": -0.77, "O11": -0.78, "O12": -0.79, "O13": -0.77, "O14": -0.77, "O15": -0.77, "O16": -0.77, "O17": -0.77, "O18": -0.79, "O19": -0.78, "O20": -0.92, "O21": -0.79, "O22": -0.78, "O23": -0.77, "O24": -0.76, "O25": -0.8, "O26": -0.92, "O27": -0.79, "O28": -0.94}, "mean_basin_volumes_Å3": {"Ni": 7.0, "O": 12.4}}, "structure": {"cell": {"a": 7.458, "b": 8.086, "c": 8.522, "alpha": 105.38, "beta": 106.18, "gamma": 102.94}, "sites": [["Ni", "1a", 0, 0, 0], ["Ni", "1a", 0.0003, 0.4985, 0.9956], ["Ni", "1a", 0.0727, 0.2117, 0.7842], ["Ni", "1a", 0.1437, 0.9267, 0.5653], ["Ni", "1a", 0.2156, 0.6418, 0.3494], ["Ni", "1a", 0.2904, 0.3572, 0.1407], ["Ni", "1a", 0.36, 0.0708, 0.9261], ["Ni", "1a", 0.4275, 0.7851, 0.708], ["Ni", "1a", 0.5003, 0.499, 0.4965], ["Ni", "1a", 0.5713, 0.2114, 0.2852], ["Ni", "1a", 0.6359, 0.9236, 0.0694], ["Ni", "1a", 0.7083, 0.6395, 0.8531], ["Ni", "1a", 0.785, 0.3552, 0.6408], ["Ni", "1a", 0.8582, 0.0705, 0.4266], ["Ni", "1a", 0.9258, 0.782, 0.2097], ["O", "1a", 0.0276, 0.2513, 0.9939], ["O", "1a", 0.0473, 0.4348, 0.787], ["O", "1a", 0.0931, 0.9903, 0.7978], ["O", "1a", 0.118, 0.1553, 0.5767], ["O", "1a", 0.1704, 0.6997, 0.5578], ["O", "1a", 0.1908, 0.8606, 0.3392], ["O", "1a", 0.2399, 0.4142, 0.3464], ["O", "1a", 0.2654, 0.5781, 0.1434], ["O", "1a", 0.3051, 0.1264, 0.1322], ["O", "1a", 0.3367, 0.297, 0.9312], ["O", "1a", 0.377, 0.8425, 0.9175], ["O", "1a", 0.4068, 0.0126, 0.7204], ["O", "1a", 0.4476, 0.5567, 0.7012], ["O", "1a", 0.4788, 0.7261, 0.5025], ["O", "1a", 0.5222, 0.2722, 0.4912], ["O", "1a", 0.5518, 0.4394, 0.2904], ["O", "1a", 0.5929, 0.9848, 0.278], ["O", "1a", 0.6212, 0.1519, 0.0767], ["O", "1a", 0.658, 0.6967, 0.0608], ["O", "1a", 0.6949, 0.8712, 0.8661], ["O", "1a", 0.7349, 0.417, 0.8468], ["O", "1a", 0.762, 0.5819, 0.6475], ["O", "1a", 0.809, 0.1267, 0.6327], ["O", "1a", 0.8315, 0.2958, 0.4316], ["O", "1a", 0.8802, 0.8426, 0.4165], ["O", "1a", 0.9023, 0.0089, 0.2106], ["O", "1a", 0.9524, 0.5605, 0.2041], ["O", "1a", 0.9691, 0.747, 0.0007]], "relaxed_in": "r²SCAN+U (U = 2.4 eV on Ni)", "starting_structure": "a guess, made by putting other elements into another crystal's structure, and relaxing or resizing it with learned potentials"}, "ground_state": {"method": "r²SCAN+U", "program": "our DFT code", "energy_above_hull_meV_per_atom": 140, "magnetic_order": "ferrimagnetic", "kind_of_order_is_decided_in_this_method": false}, "notes_on_the_results": {"notes": ["The remaining notes are on the crystal's structure and ground state.", "The crystal's relaxation began in space group P-1 with 43 atoms in the primitive cell, and didn't keep that symmetry.", "The magnetic order is undecided, since the lowest states are too close to rank with confidence.", "Against the structure on which the magnetic orders were first compared, the lowest one's relaxation strains the crystal by up to 1.1% and shifts atoms by up to 0.12 Å."]}, "run_times": {"this_property": ["Our DFT code, r²SCAN+U single point with Bader charges (43 atoms, 100 k-points, spin-polarised): 9.7 min on 16 vCPUs (AMD EPYC)."]}}